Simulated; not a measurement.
{"material": "amorphous Nb₇₁Bi₂₉ oxide", "nominal_atomic_percent": {"Bi": 9.03, "Nb": 22.12, "O": 68.85}, "how_its_cells_were_made": "The learned potential PET-MAD-S 1.6 cooled 6 melts of about 100 atoms (starting temperature 3800 to 4200 K) at 85 to 93 K/ps, with its pressure corrected to DFT's, to 45% of their starting temperature, and then to 300 K in a few ps. VASP, in r²SCAN+rVV10 without spin, then relaxed each glass's atoms and volume at 0 K. Springs kept the hot anions from pairing. So fast a quench leaves more disorder than a real glass has, and the composition may really crystallise or unmix.", "cell": "Number 5 of 6. One cell's values scatter about the glass's.", "atoms_in_the_cell": {"Bi": 9, "Nb": 23, "O": 71}, "structure": {"method": "A learned potential's quench, last relaxed in r²SCAN+rVV10 by our DFT code.", "cubic_cell_side_angstrom": 11.63, "positions_angstrom": {"Bi": [[6.65, 2.09, 4.5], [10.78, 3.8, 3.0], [3.88, 10.59, 2.31], [5.13, 3.6, 10.94], [2.52, 8.96, 5.41], [6.71, 8.34, 9.12], [8.37, 9.61, 0.52], [4.5, 5.51, 5.36], [11.22, 4.71, 6.69]], "Nb": [[0.59, 5.8, 0.77], [6.48, 8.41, 3.5], [1.99, 4.56, 9.13], [10.04, 3.74, 10.42], [4.41, 2.66, 7.14], [2.08, 7.55, 8.36], [1.49, 1.41, 7.6], [4.95, 11.15, 7.71], [1.6, 5.97, 3.65], [2.49, 1.22, 10.91], [10.23, 0.19, 6.8], [2.87, 3.14, 2.36], [10.11, 7.67, 10.17], [8.43, 1.92, 0.71], [7.56, 5.52, 4.32], [3.74, 9.39, 10.97], [10.66, 8.45, 7.19], [1.87, 0.93, 4.52], [7.92, 5.76, 0.28], [9.48, 10.3, 3.69], [7.55, 2.08, 7.91], [6.07, 0.18, 10.84], [10.29, 7.18, 4.18]], "O": [[5.2, 10.61, 0.41], [7.87, 2.64, 6.14], [5.95, 3.11, 8.27], [2.1, 10.88, 3.7], [8.33, 3.81, 0.06], [8.2, 7.56, 11.1], [3.18, 4.56, 3.78], [8.79, 3.0, 8.99], [5.8, 6.58, 3.88], [1.27, 0.91, 9.41], [10.09, 8.59, 2.92], [11.59, 7.62, 8.94], [10.04, 2.0, 11.32], [10.72, 10.31, 7.75], [8.66, 2.14, 2.45], [3.59, 4.22, 7.63], [2.98, 6.92, 4.58], [6.92, 5.4, 5.98], [10.17, 9.05, 5.4], [8.2, 5.9, 2.04], [1.9, 6.66, 1.93], [3.33, 8.94, 1.12], [10.48, 6.73, 6.23], [11.6, 4.09, 9.52], [9.41, 5.61, 10.31], [3.59, 10.63, 6.64], [0.53, 4.65, 4.8], [3.03, 6.16, 9.26], [6.17, 5.5, 11.57], [8.53, 0.42, 7.49], [9.49, 5.25, 4.45], [6.53, 2.06, 0.04], [6.54, 0.75, 9.1], [4.98, 8.17, 10.41], [10.88, 4.37, 0.62], [4.59, 10.76, 9.61], [1.6, 5.28, 11.0], [2.36, 8.83, 9.74], [0.98, 8.57, 6.94], [2.56, 11.12, 11.47], [4.38, 1.36, 10.97], [7.62, 10.06, 3.73], [6.92, 3.92, 3.56], [7.17, 10.0, 10.33], [4.24, 3.62, 1.29], [0.88, 0.21, 6.13], [9.19, 8.06, 8.39], [9.77, 11.16, 2.18], [4.83, 9.33, 3.83], [7.8, 0.13, 0.29], [9.9, 0.12, 4.94], [5.05, 3.21, 5.42], [8.18, 7.48, 4.29], [1.23, 4.28, 2.26], [0.72, 1.98, 3.64], [2.01, 2.07, 0.89], [11.19, 7.17, 0.07], [3.42, 7.84, 7.12], [6.12, 9.73, 7.57], [1.31, 3.24, 7.65], [2.75, 1.89, 5.99], [0.58, 7.5, 4.4], [10.03, 9.39, 10.74], [2.8, 3.17, 10.04], [1.2, 5.77, 7.62], [5.74, 1.0, 6.69], [3.42, 1.66, 3.39], [11.04, 1.68, 7.49], [11.15, 6.01, 2.74], [3.53, 1.27, 8.21], [6.59, 8.37, 1.76]]}}, "density": {"method": "The volume that VASP's r²SCAN+rVV10 gave after the learned potential's quench.", "known_error": "It was 4% from the measured density (root mean square) in 45 oxide glasses and dense films.", "g_per_cm3": 5.44}, "thermal_conductivity": {"method": "Calculated by the harmonic theory of Allen and Feldman, in r²SCAN+rVV10 without spin, by our plane-wave PAW DFT code. That relaxed the cell's atoms again at its volume, to 0.003 eV/Å, and found its force constants by perturbation theory, at 500 eV and Γ. They were interpolated to 4×4×4 wavevectors, with the long-ranged forces of the Born charges. A mode's diffusivity sums its couplings to the others by the heat flux, and we gave that sum's delta function a Gaussian's standard deviation of 1 meV, which is four spacings of the lower half of the modes. The modes have Bose–Einstein statistics, and the structure is frozen at every temperature. Anharmonicity, the long free paths of sound waves, any electrons' heat and a film's interfaces are left out.", "known_error": "It usually reads low, and it failed its check on films. For about 55 bulk oxide glasses at room temperature, it gave a median 0.8 of the measured value, and 0.65 to 1.1 for eight in ten. About a quarter of those were measured as diffusivities, which we multiplied by our own heat capacities. For 19 oxide and nitride films the median was 0.8 too, but that range was 0.5 to 1.6, and it predicted the changes between one laboratory's films no better than assuming none. In–Zn and In–Ga–Zn oxides read 0.45 to 0.75, and no oxide of Hf or Zr could be checked. Other temperatures are nearly unchecked, and the cold values can be much lower still, as Si₃N₄'s was at 100 K.", "at_300_k_w_per_m_k": 0.588, "along_x_y_and_z_at_300_k_w_per_m_k": [0.551, 0.576, 0.636], "by_temperature_w_per_m_k": {"100 K": 0.296, "150 K": 0.404, "200 K": 0.484, "250 K": 0.544, "300 K": 0.588, "400 K": 0.645, "500 K": 0.678, "600 K": 0.698}}, "dielectric_response": {"method": "Perturbation theory in r²SCAN+rVV10 by our DFT code, on a shifted 2×2×2 mesh, with the ions' part from the harmonic modes at Γ. One soft mode can dominate that part in a cell.", "known_error": "These weren't themselves checked against measurements. In 356 oxide cells both constants were a median 2% above those of a method in VASP, whose static constant erred by about 25% against measured oxides. That one was 1.6 to 1.8 times too high for five of nine films with much La or Zr, and only 0.4 to 0.6 of the four highest measured constants, those of Nb₂O₅, SrTa₂O₆, LaLuO₃ and a bismuth borate.", "electronic_dielectric_constant": 4.55, "static_dielectric_constant": 24.5, "mean_born_charges_e": {"Bi": 4.45, "Nb": 5.86, "O": -2.46}}, "run_times": ["r²SCAN+rVV10 relaxation, perturbation theory with a field and Allen–Feldman sums in our DFT code (103 atoms): 852 s on 16 vCPUs (AMD EPYC)."]}